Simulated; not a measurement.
{"title": "Diffusion of Ru through IrAl, by Al vacancies", "series": ["Guests in IrAl, on the Al site", "Ru in intermetallic compounds, on a host atom's site"], "method": "Plane-wave PAW DFT in our DFT code, in a neutral periodic cell of the ideal crystal, of fixed size, at 0 K, with no zero-point energy or spin–orbit coupling. The learned potential PET-OMat-S 1.0 proposed starting structures, and gives none of the values. r²SCAN relaxed them with quicker settings: a 2×2×2 k-mesh, a smearing of 0.2 eV, coarser grids, larger cores for a host's late metals, and plane waves that fade out around 390 eV. r²SCAN's energies are single points at those structures, on a 5×5×5 mesh (interpolated from a coarser one) with that cutoff at 570 eV and a search for lower electronic and magnetic states, and are extrapolated from a smearing of 0.1 eV to none. PBEsol, RPBE and optB86b-vdW gave single points on the coarse mesh, with spin only where r²SCAN has moments and with those structures stretched to each one's own lattice, and take r²SCAN's correction for the mesh.", "search": "The potential found 15 forms and tried 72 paths between them. r²SCAN then made 15 relaxations, screened the saddles that could matter by single points, and made 5 climbing-image elastic bands, from bent starts. No saddle's vibrations were calculated. The search allows one vacancy, within 5.4 Å of the guest, and at most one host atom on a wrong site, so it leaves out clusters of vacancies. This is diffusion through the perfect lattice, while in a real film grain boundaries are often much faster.", "definitions": "The migration barrier is the highest saddle of the lowest path found on which the guest can travel without end, over the defect's lowest form. The pair has to travel as a whole, so the vacancy must also get round the guest, or leave it and come back. A binding energy is positive where the two attract. The activation energies are the highest saddle over the lone guest on its site, with and without the cost of making the vacancy, and hold at low temperature while few guests are paired. But where a vacancy costs less than the binding energy, most guests on these sites are paired in equilibrium, so the one with equilibrium vacancies counts from the pair, and equals the migration barrier. Clusters aren't allowed for. A guest that prefers another sort of site has to pay that difference too. A removed host atom joins its own pure element (face-centred cubic Ir; face-centred cubic Al), so energies for different sites aren't for one equilibrium. A relaxation volume is by how much the defect would swell a free crystal, and directions are on the conventional cell's three axes.", "known_errors": "Against measurements, the main method's activation energies with equilibrium vacancies, taken at a pure element's chemical potential or midway between the two and not at these records' narrower limits, were 51% off on average (2.25 eV, and at worst 101% too high, for Mo in MoSi₂) for 10 cases in TiC, ZrC, NbC, NiAl, MoSi₂, TiSi₂, CoSi₂ and TiN, and 9 were too high. That misses our mark for the values. The other functionals erred alike. The cell's size and the search's limits explain a part. The rest, which wasn't tested, is probably that real samples are off stoichiometry, and diffuse by clusters of defects or along boundaries. So diffusion in a real film may be many decades faster. The barrier wasn't checked apart from the other terms. In tests, a final mesh 1.6 times as dense moved 9 barriers by 0.01 eV on average (0.4% of their size, and 0.03 eV at most), and 21 vacancies' formation energies by 0.03 eV on average (1.4% of their size, and 0.13 eV at most). Cells of twice the size moved 14 barriers by 0.09 eV on average (3.0% of their size, and 0.39 eV at most), and 12 vacancies' formation energies by 0.07 eV on average (2.3% of their size, and 0.29 eV at most). VASP in our DFT code's place moved 7 barriers by 0.01 eV on average (0.3% of their size, and 0.02 eV at most), and 4 vacancies' formation energies by 0.01 eV on average (0.3% of their size, and 0.02 eV at most). The search can miss a lower path or form. Of 53 routes that a test searched again, twice as hard and with other potentials, 4 ended with a saddle or a resting form over 0.1 eV lower, and 2 with one that much higher, by up to 23% of the barrier. Binding energies are less sure in proportion. The denser mesh moved 7 of them by 0.03 eV on average (9% of their size, and 0.06 eV at most), and the larger cells moved 10 by 0.04 eV (10%, and 0.14 eV at most).", "doubts": ["Some of these results are doubtful; see the notes after them."], "host": {"name": "IrAl", "structure": "CsCl type", "space_group": "Pm-3m (221)", "r²SCAN lattice constants, Å": [2.994, 2.994, 2.994], "r²SCAN bulk modulus, GPa": 250, "supercell": "108 sites, at least 12.7 Å from their images", "formation energy, eV per atom": {"r²SCAN": -1.04, "PBEsol": -0.93, "RPBE": -0.92, "optB86b-vdW": -0.93}, "r²SCAN mean Bader charges, e": {"Ir": -2.33, "Al": 2.33}}, "values": {"migration barrier, eV": {"r²SCAN": 2.08, "PBEsol": 2.11, "RPBE": 1.88, "optB86b-vdW": 1.9}, "vacancy's formation energy, eV": {"against pure Al": {"r²SCAN": 1.37, "PBEsol": 1.52, "RPBE": 1.24, "optB86b-vdW": 1.32}}, "r²SCAN binding energy of a pair 5.19 Å apart, partly with the quicker settings, eV": -0.06, "the path's highest hop that moves the guest": {"in which": "the guest moves 1.98 Å", "its top over the lowest pair, eV": {"r²SCAN": 1.87, "PBEsol": 1.73, "RPBE": 1.63, "optB86b-vdW": 1.66}}, "directions": "That barrier is for travel in all three dimensions."}, "rates": {"about": "Each is log₁₀ of a rate in s⁻¹, as ν exp(−E/kT) with that functional's energy. ν is 6.6 THz, the frequency in a sine-shaped well of the limiting hop's r²SCAN height, length and mass. That leaves out the entropy and the number of equivalent hops, which can add two or more decades, and an error of 0.1 eV is 0.75 decades at 400 °C.", "one pair's passages over the highest saddle": {"100 °C": {"r²SCAN": -15.3, "PBEsol": -15.6, "RPBE": -12.5, "optB86b-vdW": -12.9}, "400 °C": {"r²SCAN": -2.7, "PBEsol": -3.0, "RPBE": -1.2, "optB86b-vdW": -1.4}, "800 °C": {"r²SCAN": 3.1, "PBEsol": 2.9, "RPBE": 4.0, "optB86b-vdW": 3.9}}}, "the lowest form, in r²SCAN": {"form": "The guest is on a site of Ir, 0.04 Å from its centre. Empty or shared site: Al (2.6 Å from the guest). An atom of Ir (2.6 Å from the guest) stands on a site of Al.", "guest's nearest atoms' distances, Å": {"Al": [2.53, 2.53, 2.53, 2.56, 2.56, 2.56], "Ir": [2.57, 2.99, 2.99, 2.99, 3.06, 3.06, 3.06]}, "guest's Bader charge, e": -1.35, "guest's Bader volume, Å³": 19.7, "guest's moment, μB": 0.0, "relaxation volume, Å³": -4.1, "atoms around the guest (x y z from it, Å)": "Al -1.44 -1.47 -1.47; Al 1.47 1.44 -1.47; Al 1.47 -1.47 1.45; Al -1.50 1.50 -1.43; Al 1.43 1.50 1.50; Al -1.50 -1.43 1.50; Ir -1.48 1.48 1.48; Ir -0.03 -2.99 0.03; Ir -0.03 0.03 -2.99; Ir 2.99 0.03 0.03; Ir -3.06 -0.02 -0.02; Ir 0.02 -0.02 3.06; Ir 0.02 3.06 -0.02"}, "the highest saddle, in r²SCAN": {"on a hop in which": "an atom of Al moves 2.85 Å", "that atom's nearest atoms' distances, Å": {"Ru": [2.29], "Ir": [2.32, 2.39, 2.41, 2.9], "Al": [2.89]}, "guest's nearest atoms' distances, Å": {"Al": [2.29, 2.42, 2.42, 2.47, 2.48, 2.61], "Ir": [2.56, 2.77, 2.93]}, "guest's Bader charge, e": -1.95, "guest's Bader volume, Å³": 20.5, "guest's moment, μB": 0.0, "relaxation volume, Å³": 3.1, "atoms around the guest (x y z from it, Å)": "Al 1.34 -0.08 -1.85; Al -1.41 -1.55 1.20; Al -1.44 1.53 1.21; Al 1.62 1.48 1.15; Al 1.60 -1.52 1.11; Ir -1.20 1.30 -1.85; Al -1.25 -1.36 -1.85; Ir 0.12 -0.04 2.77; Ir -2.92 -0.02 -0.28; Ir 0.11 2.97 -0.28; Ir 0.08 -3.00 -0.35; Ir 3.16 -0.01 -0.29"}, "path": {"about": "Energies here are r²SCAN's with the quicker settings, over form A, which is the lowest with the final ones. These hops can be repeated without end, and each round advances the guest by 4.23 Å along [0 1 -1] on average.", "forms": {"A": {"energy, eV": 0.0, "form": "The guest is on a site of Ir, 0.04 Å from its centre. Empty or shared site: Al (2.6 Å from the guest). An atom of Ir (2.6 Å from the guest) stands on a site of Al."}, "B": {"energy, eV": 0.04, "form": "The guest is on a site of Ir, 0.04 Å from its centre. Empty or shared site: Al (2.6 Å from the guest). An atom of Ir (2.6 Å from the guest) stands on a site of Al."}, "C": {"energy, eV": 0.09, "form": "The guest is on a site of Ir, 0.03 Å from its centre. Empty or shared site: Al (2.6 Å from the guest). An atom of Ir (2.6 Å from the guest) stands on a site of Al."}, "D": {"energy, eV": 1.2, "form": "The guest is on a site of Al, 0.62 Å from its centre. Empty or shared site: Ir (2.0 Å from the guest). An atom of Ir (3.1 Å from the guest) stands on a site of Al."}, "E": {"energy, eV": 0.12, "form": "The guest is on a site of Al, 0.02 Å from its centre. Empty site: Al (4.2 Å from the guest)."}, "F": {"energy, eV": 0.15, "form": "The guest is on a site of Al, 0.04 Å from its centre. Empty site: Al (3.0 Å from the guest)."}}, "hops": [{"from": "B", "to": "C", "in which": "an atom of Al moves 2.85 Å", "top, eV": 2.05}, {"from": "C", "to": "B", "in which": "an atom of Al moves 2.85 Å", "top, eV": 2.05}, {"from": "B", "to": "D", "in which": "the guest moves 1.98 Å", "top, eV": 1.81}, {"from": "D", "to": "E", "in which": "an atom of Ir moves 1.88 Å", "top, eV": 1.49}, {"from": "E", "to": "F", "in which": "an atom of Al moves 2.87 Å", "top, eV": 1.97}, {"from": "F", "to": "E", "in which": "an atom of Al moves 2.87 Å", "top, eV": 1.97}, {"from": "E", "to": "D", "in which": "an atom of Ir moves 1.88 Å", "top, eV": 1.49}, {"from": "D", "to": "B", "in which": "the guest moves 1.98 Å", "top, eV": 1.81}]}, "notes_on_the_results": {"doubts": ["In r²SCAN this ideal crystal would gain by forming vacancies at any chemical potentials, so a real one probably differs from it, and nothing is given for an equilibrium.", "A host atom's hop limits the path, and atoms can take wrong sites well under its top. Cycles with two host atoms on wrong sites weren't tried, so the barrier is an upper bound.", "The host's atoms are arranged otherwise in the lowest pair than round the lone vacancy. The other methods take r²SCAN's choice for each, which may itself make their binding energies differ."]}, "run_times": ["r²SCAN relaxation of the perfect supercell, in our DFT code (108 atoms): 48 s on 16 vCPUs (AMD EPYC).", "r²SCAN single points at the full cutoff, on the fine mesh with a search for lower electronic states, and on the coarse mesh, in our DFT code, 8 runs (107 to 108 atoms): 32 to 84 s each on one H100.", "single points in PBEsol, RPBE, optB86b-vdW, in our DFT code, 4 runs (107 to 108 atoms): 11 to 77 s each on one H100.", "relaxations of a reference crystal or molecule in each functional, in our DFT code, 8 runs (1 to 2 atoms): 6 to 20 s each on 8 vCPUs (AMD EPYC).", "a search for forms and paths with the learned potential PET-OMat-S 1.0, which only proposes structures (107 atoms): 528 s on 8 vCPUs (AMD EPYC).", "a stretch of the search for the lowest path, which is many r²SCAN relaxations and elastic bands, in our DFT code (107 atoms): 332 s on one H100.", "a search for single sites' forms with the learned potential PET-OMat-S 1.0, which only proposes structures, 2 runs (107 to 108 atoms): 79 to 178 s each on 4 vCPUs (AMD EPYC, Intel Xeon).", "r²SCAN relaxations of one site, in our DFT code, 2 runs (107 to 108 atoms): 69 to 143 s each on 8 vCPUs (AMD EPYC)."]}